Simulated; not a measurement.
{"series": "XPS lines: F on the dangling bonds in a stack of HfO₂/SiO₂ on Si(001) (model 2)", "what_changes": "the site. The atom with the hole differs too, as each member says", "about": "These values are gathered from the members' own records, and the series may have further members that aren't given here. A pair of members is compared in the methods that have both. The methods disagree on it if two put it in opposite orders, each by more than any stated margin, and it's otherwise too close to tell if one is within that margin. Signs are counted likewise. A percentage is null where the mean size is within the margin. Agreement between methods doesn't show that they're right.", "quantities": [{"quantity": "the added atom's F 1s binding energy from the valence edge of Si, in eV, with the defect in charge 0", "methods_and_checks": ["XPS binding energies by ΔSCF in VASP 6.6.1, with plane waves to 420 eV and PAW potentials, in the screened hybrid HSE06, the meta-GGA r²SCAN and the GGA PBEsol, each self-consistent. A binding energy is the total energy with one core electron taken from one atom, less the ground state's, with the atoms held. The valence electrons relax about the hole. The hole is spherical and has no spin, and the other core electrons are frozen, so there are no multiplets, spin–orbit splittings, satellites or widths. The structures were relaxed beforehand in our DFT code's HSE06. The runs have the one k-point (¼, ¼, ¼). The electron leaves the cell, and the hole's periodic images are removed by this study's own solution of Komsa and Pasquarello's model, with the layers' calculated optical permittivities. That leaves a lone hole at its nearest interface, with the thick layer on each side going on for ever, and with any layer of under 8.5 Å between them as it is. No layer has free carriers. The defect has the lowest form that a search found near its site, from starts that were built by rule or proposed by learned potentials. It's named as it was built, and its bonds show what it became. Only a few of the added and near atoms have a hole. Most near ones were picked for a bond to an added atom or for the largest change of their potential in our DFT code, so they aren't typical. Each charge has the spin that a search for lower electronic states found in our DFT code, and keeps it with the hole. Of the charges that stayed at the defect, those given are up to three that HSE06 has lowest as the Fermi level crosses the gap of Si, with the one at its top, and the neutral one of a bare O vacancy. None under −4 was tried, and those over +4 only for some impurities and added protons. The defect's own images are removed by that model too, with static permittivities, and its cell is lined up with the clean stack at the far atoms. Each binding energy is calculated as a difference from the same line in a gas, and put on an absolute scale by the measured F 1s at 694.23 eV in HF (as given in Huang, J. Chem. Theory Comput., 20, 7990, 2024). A shift uses no measured value. The valence edge of Si is its bulk's, at the layer's middle in the clean stack, in each functional's own bands, and a crystal's includes spin–orbit coupling. Its distance from this cell's last filled level is our DFT code's, with r²SCAN's for PBEsol. A measurement from the Fermi level is higher by that level's height over the edge. Against measurements, this study's HSE06 values (r²SCAN's at metals) were off on average by 0.32 eV (28.4%) in 55 shifts of atoms at interfaces or defects (with the right sign in 50 of the 51 of 0.3 eV or more), 0.33 eV (12.1%) in 16 shifts between layers (with the right sign in 16 of the 16 of 0.3 eV or more) and 0.42 eV (42% of a typical shift of 1 eV) in 38 lines counted from another element's or from a metal's Fermi level. Our marks are 25% with nine right signs in ten for each of the first two groups, and 0.5 eV for the third. By those, the first misses. Without GeO₂'s values, whose miss led us to change Ge's PAW file, the first group was 0.29 eV (26.6%) off, and the first misses. 49 more measured values have no calculated one. A measured peak's assignment to a bonding is itself often inferred, and some were measured on another shell, as Ga's and Ge's 3d. As a test of the frozen core, HSE06's shifts between gas molecules were set against all-electron ΔSCF in PySCF: F 1s was, on average over 9 shifts, 0.05 eV (3%) off, mostly too large. Each value is one atom's, in one small model, and atoms of one bonding differ by a few tenths of an eV in a glass. The core is frozen but for the hole."], "members": [{"member": "a dangling bond on Si, backed by two Si and one O, with F (built at H100), 0.1 Å into the amorphous SiO₂ from interface 1: F290, added, with bonds to one Si", "HSE06": 685.46, "r²SCAN": 685.81, "PBEsol": 685.85}, {"member": "a dangling bond on Si, backed by two Si and one O, with F (built at H114), at interface 4: F290, added, with bonds to one Si", "HSE06": 685.19, "r²SCAN": 685.55, "PBEsol": 685.63}], "agreement": {"margin": 0.1, "all methods": {"on_each_member's_sign": {"agree": 2, "disagree": 0}, "on_each_pair's_order": {"agree": 1, "disagree": 0}}, "r²SCAN against HSE06": {"on_each_member's_sign": {"agree": 2, "disagree": 0}, "on_each_pair's_order": {"agree": 1, "disagree": 0}, "mean_difference": 0.355, "mean_absolute_difference_as_percent_of_the_mean_size": 0.1, "mean_absolute_difference_in_changes_between_members_as_percent_of_their_mean_size": 3.7}, "PBEsol against HSE06": {"on_each_member's_sign": {"agree": 2, "disagree": 0}, "on_each_pair's_order": {"agree": 1, "disagree": 0}, "mean_difference": 0.415, "mean_absolute_difference_as_percent_of_the_mean_size": 0.1, "mean_absolute_difference_in_changes_between_members_as_percent_of_their_mean_size": 18.5}}}, {"quantity": "the change that the defect makes in an atom's O 1s binding energy, in eV, with the defect in charge 0", "methods_and_checks": ["XPS binding energies by ΔSCF in VASP 6.6.1, with plane waves to 420 eV and PAW potentials, in the screened hybrid HSE06, the meta-GGA r²SCAN and the GGA PBEsol, each self-consistent. A binding energy is the total energy with one core electron taken from one atom, less the ground state's, with the atoms held. The valence electrons relax about the hole. The hole is spherical and has no spin, and the other core electrons are frozen, so there are no multiplets, spin–orbit splittings, satellites or widths. The structures were relaxed beforehand in our DFT code's HSE06. The runs have the one k-point (¼, ¼, ¼). The electron leaves the cell, and the hole's periodic images are removed by this study's own solution of Komsa and Pasquarello's model, with the layers' calculated optical permittivities. That leaves a lone hole at its nearest interface, with the thick layer on each side going on for ever, and with any layer of under 8.5 Å between them as it is. No layer has free carriers. The defect has the lowest form that a search found near its site, from starts that were built by rule or proposed by learned potentials. It's named as it was built, and its bonds show what it became. Only a few of the added and near atoms have a hole. Most near ones were picked for a bond to an added atom or for the largest change of their potential in our DFT code, so they aren't typical. Each charge has the spin that a search for lower electronic states found in our DFT code, and keeps it with the hole. Of the charges that stayed at the defect, those given are up to three that HSE06 has lowest as the Fermi level crosses the gap of Si, with the one at its top, and the neutral one of a bare O vacancy. None under −4 was tried, and those over +4 only for some impurities and added protons. The defect's own images are removed by that model too, with static permittivities, and its cell is lined up with the clean stack at the far atoms. Each binding energy is calculated as a difference from the same line in a gas, and put on an absolute scale by the measured O 1s at 539.9 eV in H₂O (as given in Huang, J. Chem. Theory Comput., 20, 7990, 2024). A shift uses no measured value. The valence edge of Si is its bulk's, at the layer's middle in the clean stack, in each functional's own bands, and a crystal's includes spin–orbit coupling. Its distance from this cell's last filled level is our DFT code's, with r²SCAN's for PBEsol. A measurement from the Fermi level is higher by that level's height over the edge. Against measurements, this study's HSE06 values (r²SCAN's at metals) were off on average by 0.32 eV (28.4%) in 55 shifts of atoms at interfaces or defects (with the right sign in 50 of the 51 of 0.3 eV or more), 0.33 eV (12.1%) in 16 shifts between layers (with the right sign in 16 of the 16 of 0.3 eV or more) and 0.42 eV (42% of a typical shift of 1 eV) in 38 lines counted from another element's or from a metal's Fermi level. Our marks are 25% with nine right signs in ten for each of the first two groups, and 0.5 eV for the third. By those, the first misses. Without GeO₂'s values, whose miss led us to change Ge's PAW file, the first group was 0.29 eV (26.6%) off, and the first misses. 49 more measured values have no calculated one. A measured peak's assignment to a bonding is itself often inferred, and some were measured on another shell, as Ga's and Ge's 3d. Of the shifts in the first two groups, O's 12 were 0.50 eV (32.1%) off. As a test of the frozen core, HSE06's shifts between gas molecules were set against all-electron ΔSCF in PySCF: O 1s was, on average over 15 shifts, 0.02 eV (1%) off. Each value is one atom's, in one small model, and atoms of one bonding differ by a few tenths of an eV in a glass. The core is frozen but for the hole."], "members": [{"member": "a dangling bond on Si, backed by two Si and one O, with F (built at H100), 0.1 Å into the amorphous SiO₂ from interface 1: O97, 2.0 Å from the defect's centre, with bonds to two Si", "HSE06": 0.15, "r²SCAN": 0.15, "PBEsol": 0.14}, {"member": "a dangling bond on Si, backed by two Si and one O, with F (built at H114), at interface 4: O108, 2.0 Å from the defect's centre, with bonds to two Si", "HSE06": 0.16, "r²SCAN": 0.16, "PBEsol": 0.14}], "agreement": {"margin": 0.1, "all methods": {"on_each_member's_sign": {"agree": 2, "disagree": 0}, "on_each_pair's_order": {"agree": 0, "disagree": 0, "too_close_to_tell": 1}}, "r²SCAN against HSE06": {"on_each_member's_sign": {"agree": 2, "disagree": 0}, "on_each_pair's_order": {"agree": 0, "disagree": 0, "too_close_to_tell": 1}, "mean_difference": 0.0, "mean_absolute_difference_as_percent_of_the_mean_size": 0.0, "mean_absolute_difference_in_changes_between_members_as_percent_of_their_mean_size": null}, "PBEsol against HSE06": {"on_each_member's_sign": {"agree": 2, "disagree": 0}, "on_each_pair's_order": {"agree": 0, "disagree": 0, "too_close_to_tell": 1}, "mean_difference": -0.015, "mean_absolute_difference_as_percent_of_the_mean_size": 9.7, "mean_absolute_difference_in_changes_between_members_as_percent_of_their_mean_size": null}}}, {"quantity": "the change that the defect makes in an atom's Si 2p binding energy, in eV, with the defect in charge 0", "methods_and_checks": ["XPS binding energies by ΔSCF in VASP 6.6.1, with plane waves to 420 eV and PAW potentials, in the screened hybrid HSE06, the meta-GGA r²SCAN and the GGA PBEsol, each self-consistent. A binding energy is the total energy with one core electron taken from one atom, less the ground state's, with the atoms held. The valence electrons relax about the hole. The hole is spherical and has no spin, and the other core electrons are frozen, so there are no multiplets, spin–orbit splittings, satellites or widths. The structures were relaxed beforehand in our DFT code's HSE06. The runs have the one k-point (¼, ¼, ¼). The electron leaves the cell, and the hole's periodic images are removed by this study's own solution of Komsa and Pasquarello's model, with the layers' calculated optical permittivities. That leaves a lone hole at its nearest interface, with the thick layer on each side going on for ever, and with any layer of under 8.5 Å between them as it is. No layer has free carriers. The defect has the lowest form that a search found near its site, from starts that were built by rule or proposed by learned potentials. It's named as it was built, and its bonds show what it became. Only a few of the added and near atoms have a hole. Most near ones were picked for a bond to an added atom or for the largest change of their potential in our DFT code, so they aren't typical. Each charge has the spin that a search for lower electronic states found in our DFT code, and keeps it with the hole. Of the charges that stayed at the defect, those given are up to three that HSE06 has lowest as the Fermi level crosses the gap of Si, with the one at its top, and the neutral one of a bare O vacancy. None under −4 was tried, and those over +4 only for some impurities and added protons. The defect's own images are removed by that model too, with static permittivities, and its cell is lined up with the clean stack at the far atoms. Each binding energy is calculated as a difference from the same line in a gas, and put on an absolute scale by the measured Si 2p at 107.3 eV in SiH₄ (as given in Ozaki, arXiv:1607.05544, 2016). A shift uses no measured value. The valence edge of Si is its bulk's, at the layer's middle in the clean stack, in each functional's own bands, and a crystal's includes spin–orbit coupling. Its distance from this cell's last filled level is our DFT code's, with r²SCAN's for PBEsol. A measurement from the Fermi level is higher by that level's height over the edge. Against measurements, this study's HSE06 values (r²SCAN's at metals) were off on average by 0.32 eV (28.4%) in 55 shifts of atoms at interfaces or defects (with the right sign in 50 of the 51 of 0.3 eV or more), 0.33 eV (12.1%) in 16 shifts between layers (with the right sign in 16 of the 16 of 0.3 eV or more) and 0.42 eV (42% of a typical shift of 1 eV) in 38 lines counted from another element's or from a metal's Fermi level. Our marks are 25% with nine right signs in ten for each of the first two groups, and 0.5 eV for the third. By those, the first misses. Without GeO₂'s values, whose miss led us to change Ge's PAW file, the first group was 0.29 eV (26.6%) off, and the first misses. 49 more measured values have no calculated one. A measured peak's assignment to a bonding is itself often inferred, and some were measured on another shell, as Ga's and Ge's 3d. Of the shifts in the first two groups, Si's 36 were 0.20 eV (10.8%) off. As a test of the frozen core, HSE06's shifts between gas molecules were set against all-electron ΔSCF in PySCF: Si 2p was, on average over 5 shifts, 0.26 eV (12%) too large. Each value is one atom's, in one small model, and atoms of one bonding differ by a few tenths of an eV in a glass. The core is frozen but for the hole."], "members": [{"member": "a dangling bond on Si, backed by two Si and one O, with F (built at H100), 0.1 Å into the amorphous SiO₂ from interface 1: Si89, bonded to the added F, with bonds to two Si, one F and one O", "HSE06": 0.85, "r²SCAN": 0.83, "PBEsol": 0.76}, {"member": "a dangling bond on Si, backed by two Si and one O, with F (built at H114), at interface 4: Si4, bonded to the added F, with bonds to two Si, one F and one O", "HSE06": 0.84, "r²SCAN": 0.82, "PBEsol": 0.76}], "agreement": {"margin": 0.1, "all methods": {"on_each_member's_sign": {"agree": 2, "disagree": 0}, "on_each_pair's_order": {"agree": 0, "disagree": 0, "too_close_to_tell": 1}}, "r²SCAN against HSE06": {"on_each_member's_sign": {"agree": 2, "disagree": 0}, "on_each_pair's_order": {"agree": 0, "disagree": 0, "too_close_to_tell": 1}, "mean_difference": -0.02, "mean_absolute_difference_as_percent_of_the_mean_size": 2.4, "mean_absolute_difference_in_changes_between_members_as_percent_of_their_mean_size": null}, "PBEsol against HSE06": {"on_each_member's_sign": {"agree": 2, "disagree": 0}, "on_each_pair's_order": {"agree": 0, "disagree": 0, "too_close_to_tell": 1}, "mean_difference": -0.085, "mean_absolute_difference_as_percent_of_the_mean_size": 10.1, "mean_absolute_difference_in_changes_between_members_as_percent_of_their_mean_size": null}}}]}